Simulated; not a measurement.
{"formula": "Mn2Pt4Cu3", "space_group": "C2/m", "property": "magnetic ground state among collinear orders", "method": {"name": "r²SCAN", "program": "dft", "known_error": "On metals of V to Ni other than oxides and halides in our tests, it told rightly whether a magnet has a net moment or is an antiferromagnet in 82 of 96, made strong magnets' net moments 14% too large on average, and gave moments to 13 of 22 that have no magnetic order. Its competing phases and elements may have used any of our builds. Put on one zero, their energies agreed within 0.13 meV per atom in nine of ten, but about one magnetic run in fifty ended in another state."}, "notes": ["The moments are spins alone, and a site's is that within a sphere whose radius is about 0.4 of its atom's shortest bond.", "A label such as Cu1 counts that element's sites, in the structure's order.", "The values with spin–orbit coupling rest on a further run, with no atom moved and the spins started along c. All the others leave it out.", "Plain r²SCAN's moments in the antiferromagnetic metals that we tested were about right where the measured ones are large, but 1 to 2 μB too high where those are about 2 μB or less. Plain r²SCAN also gives moments, small or large, to many metals that have no magnetic order."], "caution": "Some of these results are doubtful; see the notes after them.", "values": {"magnetic_order": "antiferromagnetic", "kind_of_order_is_decided_in_this_method": true, "net_moment_μB_per_formula_unit": 0.0, "site_moments_μB": {"Mn": [3.98, -3.98], "Cu1": [0.05, -0.05]}, "with_spin_orbit": {"sizes_of_spin_moments_μB": {"Mn": 3.96}}, "without_it_on_the_same_k_points": {"sizes_of_spin_moments_μB": {"Mn": 3.98}}, "list_of_orders": [{"order": "the ground state's order (spins opposed in none of the Mn–Mn pairs at 3.90 Å, none at 3.91 Å, all at 4.58 Å and none at 4.69 Å)", "energy_meV_per_magnetic_atom": -104}, {"order": "spins opposed in none of the Mn–Mn pairs at 3.90 Å, none at 3.91 Å, all at 4.58 Å and all at 4.69 Å", "energy_meV_per_magnetic_atom": -97}, {"order": "spins opposed in none of the Mn–Mn pairs at 3.90 Å, all at 3.91 Å, none at 4.58 Å and none at 4.69 Å", "energy_meV_per_magnetic_atom": -78}, {"order": "spins opposed in none of the Mn–Mn pairs at 3.90 Å, all at 3.91 Å, none at 4.58 Å and all at 4.69 Å", "energy_meV_per_magnetic_atom": -62}, {"order": "spins opposed in all of the Mn–Mn pairs at 3.90 Å, none at 3.91 Å, half at 4.58 Å and half at 4.69 Å", "energy_meV_per_magnetic_atom": -35}, {"order": "parallel spins", "energy_meV_per_magnetic_atom": 0}]}, "structure": {"cell": {"a": 8.367, "b": 3.87, "c": 8.061, "beta": 107.08}, "sites": [["Mn", "4i", 0.3286, 0, 0.7763], ["Pt", "4i", 0.011, 0, 0.3374], ["Pt", "4i", 0.3353, 0, 0.1126], ["Cu", "2a", 0, 0, 0], ["Cu", "4i", 0.3383, 0, 0.4485]], "relaxed_in": "r²SCAN", "starting_structure": "a calculated one from the Alexandria database"}, "ground_state": {"method": "r²SCAN", "program": "dft", "energy_above_hull_meV_per_atom": 33}, "notes_on_the_results": {"notes": ["By their coarse meshes of k-points, the list's energies can be several meV off.", "Spins are parallel out to 3.89 Å, and opposed in all of the Mn–Mn pairs at 4.61 Å and in none at 4.68 Å.", "This is the lowest state found from 12 collinear starts. The list's distances and energies, per Mn, are from rougher runs with fewer k-points, on the structure relaxed from parallel spins. With the two compared states relaxed and with the full k-points, this state lies 109 meV per Mn below parallel spins. The list leaves out further states, from −29 up."]}}